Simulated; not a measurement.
{"formula": "CdGeP2", "space_group": "I-42d", "property": "relaxed structure and ground state", "method": {"name": "AM05", "program": "VASP 6.6.1", "in_general": "The crystal is relaxed with density functional theory in VASP, a plane-wave PAW code, using AM05, a GGA functional, with spin. DFT starts from a learned potential's guess (PET-MAD or PET-OMat) where that lies near the starting structure, and from the starting structure too where the guess goes far. A few collinear magnetic orders are tried wherever a moment survives, and the relaxation keeps the starting symmetry unless such an order lowers it. All this is at 0 K, for perfectly ordered crystals, without zero-point energy, spin–orbit coupling, a Hubbard U or long-range dispersion forces. VASP gives the energies, forces and stresses, and our own optimiser moves the atoms and the cell, with the stress corrected for the finite cutoff."}, "structure": {"cell": {"a": 5.718, "c": 10.855}, "sites": [["Cd", "4a", 0, 0, 0], ["Ge", "4b", 0, 0, 0.5], ["P", "8d", 0.2801, 0.25, 0.125]], "relaxed_in": "AM05", "starting_structure": "a measured one from the Crystallography Open Database", "before_relaxation": {"space_group": "I-42d", "cell": {"a": 5.738, "c": 10.765}, "sites": [["Cd", "4a", 0, 0, 0], ["Ge", "4b", 0, 0, 0.5], ["P", "8d", 0.2839, 0.25, 0.125]]}}, "values": {"volume_Å3_per_atom": 22.18, "density_g_per_cm3": 4.62, "formation_energy_eV_per_atom": -0.105, "band_gap_eV": 0.87, "least_direct_gap_eV": 0.87, "magnetic_order": "none"}, "measured": ["Measured at an unlisted temperature: a = 5.738 Å and c = 10.765 Å (Zeitschrift für Kristallographie 155, 319, 1981; COD 8103559). The relaxed volume is 0.1% larger. In the measured cell, the relaxed fractional coordinates put every atom within 0.03 Å of its measured place."], "notes_on_the_results": {"notes": ["Relaxed CdGeP₂: space group I-42d, 8 atoms in the primitive cell, 22.18 Å³ per atom, 4.62 g/cm³", "Neighbours: Cd has 4 P at 2.54 Å [CdP₄ tetrahedron, angles 107 to 115°]. Ge has 4 P at 2.34 Å [GeP₄ tetrahedron]. P has 2 Ge at 2.34 Å and 2 Cd at 2.54 Å. The shortest Cd–Cd distance is 3.94 Å, Cd–Ge 3.94 Å and Ge–Ge 3.94 Å.", "Formation energy: −0.105 eV per atom, from hcp Cd (space group P6_3/mmc), Ge (space group Fd-3m) and black P (space group Cmce; measured enthalpies start from red P or else from white P, which lies higher).", "Magnetism: no moments survive from a start with parallel spins.", "Band gap (AM05): 0.87 eV, direct, at Γ."]}, "run_times": {"this_calculation": ["VASP, AM05 single point, 3 runs (8 atoms): from 22 s (32 k-points, spin-polarised, light settings) to 49 s (128 k-points) on 16 vCPUs, summing to 1.8 min.", "The learned potential PET-OMat, finite-difference Hessian to precondition DFT's relaxation (8 atoms): 10 s on 4 vCPUs (AMD EPYC).", "VASP, AM05 relaxation (8 atoms, 75 k-points, 3 steps): 54 s on 16 vCPUs (AMD EPYC).", "VASP, AM05 single point with band energies (8 atoms, 147 k-points, bands at 93 k-points): 64 s on 16 vCPUs (Intel Xeon).", "Together these used 61 vCPU-minutes."]}}